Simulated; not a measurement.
{"formula": "K2HgSnTe4", "space_group": "I-42m", "property": "Bader charges", "method": {"name": "r²SCAN+rVV10, with Bader's analysis of the density", "program": "our DFT code", "known_error": "In our tests on over 100 crystals, our DFT code's and VASP's mean charges of an element differed by 0.01 e in the median, and by about 0.3 e at most, in perchlorates, where our DFT code's match a calculation with all the electrons."}, "notes": ["A Bader charge is not an oxidation state: in a salt it's usually smaller, and in an alloy it also counts how the atoms share the space.", "Our own script averages the atoms' charges, and gives any maximum of the density on a bond between two like atoms of a non-metal or metalloid to those atoms.", "The values leave out spin–orbit coupling.", "The remaining notes are on the crystal's structure and ground state.", "Without spin–orbit coupling, a narrow gap in r²SCAN+rVV10 of a compound of Sb, Te, Hg or Tl can be too wide as well as too narrow.", "With spin–orbit coupling a gap in r²SCAN+rVV10 is usually too narrow, so it needn't be nearer the real one than the gap without."], "values": {"mean_charges_e": {"K": 0.8, "Hg": 0.18, "Sn": 0.81, "Te": -0.65}, "mean_basin_volumes_Å3": {"K": 21.6, "Hg": 27.1, "Sn": 23.9, "Te": 43.9}}, "structure": {"cell": {"a": 8.576, "c": 7.343}, "sites": [["K", "4c", 0, 0.5, 0], ["Hg", "2a", 0, 0, 0], ["Sn", "2b", 0, 0, 0.5], ["Te", "8i", 0.1781, 0.1781, 0.2616]], "relaxed_in": "r²SCAN+rVV10", "starting_structure": "a calculated one from the Materials Project"}, "ground_state": {"method": "r²SCAN+rVV10", "program": "our DFT code", "energy_above_hull_meV_per_atom": 0, "magnetic_order": "none"}, "run_times": {"this_property": ["Our DFT code, r²SCAN+rVV10 single point with Bader charges (8 atoms, 144 k-points): 29 s on 4 vCPUs (Intel Xeon 6975P-C)."]}}